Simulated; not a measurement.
{"formula": "Ni2CrV3(PO4)6", "space_group": "P1", "property": "orbital make-up of the electronic states", "method": {"name": "r²SCAN+U (U = 2.4 eV on Ni, 1 eV on Cr and 1 eV on V), with Löwdin's projections of the states", "program": "our DFT code", "known_error": "In our tests on eleven compounds of Cr to Ni, VASP's U, which acts on other orbitals than our DFT code's, gave the d states 1 to 9 points more of the valence edge, in one made the lowest empty state another band's, and moved the d states' centre up by up to 0.4 eV and the anion's p down by up to 0.6 in the five where those were compared, while another choice of orbitals often changes a share by 10 to 60% of itself."}, "notes": ["Our DFT code projects the states on free atoms' orbitals, made orthogonal by Löwdin's method, and our own script averages over energy, so counts and shares are approximate.", "A shell's centre is the mean energy of the middle 80% of its filled states, over all its element's atoms, and its marks are the means around their 10% and 90% points. Its count includes its share of the bonds, so a formally empty shell has one too.", "What a shell has below the lowest energy that is counted, as in the 2s bands of N, O and F, is left out, so its count can be short.", "Energies are from the valence-band top, and states are counted down to −12 eV. A shell may have gaps between its marks, so its centre is a mean and needn't be a level. Weight in a distant band can pull a mark far out, and the centre too.", "The U lowers the filled states of the shell that it acts on and raises the empty ones, so these figures depend on its size.", "The shares of the highest filled and the lowest empty state are means over any states that are degenerate with them. Those within 0.3 eV can differ, since a flatter band nearby can outweigh that state.", "The rest of the states lies in shells that aren't named, such as most elements' outer s, or in no orbital, as between the atoms. Most metals' empty p shells aren't projected on, so their neighbours' counts and shares take in part of that weight.", "The remaining notes are on the crystal's structure and ground state.", "In our tests on oxides, the gap in r²SCAN with a U missed measured ones by 0.5 eV on average, and was about as often too wide as too narrow.", "r²SCAN+U can choose the wrong magnetic order, or give one to a crystal that really has none.", "With a U, an order of the d orbitals can distort a crystal far more than it really does."], "caution": "The crystal's structure or ground state is in some doubt; see the notes after the results.", "structure": {"cell": {"a": 8.337, "b": 8.346, "c": 8.366, "alpha": 61.11, "beta": 61.24, "gamma": 61.25}, "sites": [["Ni", "1a", 0, 0, 0], ["Ni", "1a", 0.4992, 0.4996, 0.5007], ["Cr", "1a", 0.8599, 0.86, 0.8608], ["V", "1a", 0.142, 0.1385, 0.14], ["V", "1a", 0.3558, 0.3566, 0.3583], ["V", "1a", 0.6422, 0.6427, 0.6442], ["P", "1a", 0.0429, 0.7493, 0.4603], ["P", "1a", 0.2488, 0.5432, 0.9567], ["P", "1a", 0.4584, 0.0423, 0.749], ["P", "1a", 0.544, 0.9554, 0.2498], ["P", "1a", 0.749, 0.4586, 0.044], ["P", "1a", 0.9552, 0.2496, 0.5451], ["O", "1a", 0.0077, 0.8123, 0.6178], ["O", "1a", 0.0522, 0.9086, 0.261], ["O", "1a", 0.0907, 0.7424, 0.9456], ["O", "1a", 0.1168, 0.3206, 0.5005], ["O", "1a", 0.185, 0.3849, 0.9916], ["O", "1a", 0.2432, 0.5872, 0.4393], ["O", "1a", 0.2595, 0.051, 0.9061], ["O", "1a", 0.3197, 0.4973, 0.1174], ["O", "1a", 0.3868, 0.9919, 0.1836], ["O", "1a", 0.4123, 0.5609, 0.7577], ["O", "1a", 0.4393, 0.2426, 0.5862], ["O", "1a", 0.4978, 0.1163, 0.3205], ["O", "1a", 0.5042, 0.8827, 0.6755], ["O", "1a", 0.5604, 0.7562, 0.4135], ["O", "1a", 0.5861, 0.4383, 0.2436], ["O", "1a", 0.6165, 0.0065, 0.8123], ["O", "1a", 0.6763, 0.5041, 0.8843], ["O", "1a", 0.7427, 0.945, 0.0914], ["O", "1a", 0.7555, 0.4131, 0.5641], ["O", "1a", 0.8121, 0.6165, 0.0091], ["O", "1a", 0.8835, 0.6764, 0.5044], ["O", "1a", 0.9079, 0.2596, 0.053], ["O", "1a", 0.9445, 0.0913, 0.7442], ["O", "1a", 0.9925, 0.1873, 0.3868]], "relaxed_in": "r²SCAN+U (U = 2.4 eV on Ni, 1 eV on Cr and 1 eV on V)", "starting_structure": "a calculated one from the Materials Project"}, "values": {"filled_shells": {"Ni 3d": {"electrons_per_atom": 8.2, "centre_eV": -4.59, "lower_mark_eV": -7.1, "upper_mark_eV": -3.1}, "Cr 3d": {"electrons_per_atom": 4.0, "centre_eV": -3.29, "lower_mark_eV": -7.3, "upper_mark_eV": -1.1}, "V 3d": {"electrons_per_atom": 3.0, "centre_eV": -3.89, "lower_mark_eV": -8.4, "upper_mark_eV": -0.2}, "P 3p": {"electrons_per_atom": 1.0, "centre_eV": -7.02, "lower_mark_eV": -8.4, "upper_mark_eV": -4.0}, "O 2p": {"electrons_per_atom": 5.0, "centre_eV": -4.82, "lower_mark_eV": -8.5, "upper_mark_eV": -2.3}}, "shares_within_0.3_eV_of_the_valence_band_top_percent": {"V 3d": 73, "O 2p": 22, "P 3p": 1, "the rest": 3}, "shares_within_0.3_eV_of_the_conduction_band_bottom_percent": {"V 3d": 74, "O 2p": 21, "P 3p": 1, "the rest": 3}, "shares_of_the_highest_filled_state_percent": {"V 3d": 70, "O 2p": 25, "P 3p": 1, "Cr 3d": 1, "the rest": 2}, "shares_of_the_lowest_empty_state_percent": {"V 3d": 76, "O 2p": 19, "P 3p": 1, "the rest": 3}, "other_spins_edge_below_the_valence_band_top_eV": 1.76, "other_spins_edge_above_the_conduction_band_bottom_eV": 0.98, "top_and_bottom_have_opposite_spins": false}, "ground_state": {"method": "r²SCAN+U", "program": "our DFT code", "energy_above_hull_meV_per_atom": 17, "magnetic_order": "ferromagnetic", "kind_of_order_is_decided_in_this_method": false}, "notes_on_the_results": {"notes": ["The remaining notes are on the crystal's structure and ground state.", "The crystal's structure is within 0.1 Å of space group R3.", "The crystal's relaxation began in space group R3 with 36 atoms in the primitive cell, and didn't keep that symmetry.", "The magnetic order is undecided, since the lowest states are too close to rank with confidence.", "The electrons with a U may settle in several states, and this is the lowest that a search found in this cell."]}, "run_times": {"this_property": ["Our DFT code, r²SCAN+U single point with density of states (36 atoms, 5×5×5 k-mesh, 8×8×8 k-mesh for the density of states, spin-polarised): 17 min on 16 vCPUs (AMD EPYC)."]}}